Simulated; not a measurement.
{"series": "Al adatoms at an A step (with a square microfacet) of metals' close-packed faces", "what_changes": "the substrate's metal", "about": "These values are gathered from the members' own records, and the series may have further members that aren't given here. A pair of members is compared in the methods that have both. The methods disagree on it if two put it in opposite orders, each by more than any stated margin, and it's otherwise too close to tell if one is within that margin. Signs are counted likewise. A percentage is null where the mean size is within the margin. Agreement between methods doesn't show that they're right.", "quantities": [{"quantity": "barrier for hopping along the step's foot, in eV", "methods_and_checks": ["Plane-wave PAW in the DFT code. Sites and paths were searched on a learned potential that was corrected to each member's first method, and were converged in every semilocal one, while any hybrid's values are single points. The steps lie only four to six rows apart, and wider terraces weren't tried. That, the slab's thinness and its k-mesh can each move a small value by a large part of itself. A barrier for hopping is the highest saddle on the lowest route that was found from the adatom's lowest site to a copy of it, less that site's energy. Against 5 measured barriers along steps, r²SCAN+rVV10's median error is 35% (0.27 eV), and against 10 measured Ehrlich–Schwoebel barriers it is 0.15 eV (120% of their mean size), with 0.68 eV the worst. PBEsol's are 39% and 136%, and RPBE's 30% and 98%. Always guessing the median measured value would err by 18% and 0.05 eV (44%), so both miss our marks. It was noticed afterwards that one measured descent probably counts from a trap at the step's brink. Counted so, r²SCAN+rVV10's median error falls to 0.10 eV (85%), which still misses. Real steps have kinks, at which descent can be easier."], "members": [{"member": "Mg(0001)", "note": "Its own record lists a doubt, and the adatom is only metastable on the surface.", "r²SCAN+rVV10": 0.533, "PBEsol": 0.468, "RPBE": 0.462}, {"member": "Al(111)", "r²SCAN+rVV10": 0.413, "PBEsol": 0.352, "RPBE": 0.345}, {"member": "Ti(0001)", "PBEsol": 0.36, "r²SCAN+rVV10": 0.427, "RPBE": 0.366}, {"member": "Co(0001)", "RPBE": 0.312, "r²SCAN+rVV10": 0.226}, {"member": "fcc Co(111)", "RPBE": 0.287, "r²SCAN+rVV10": 0.303}, {"member": "Ni(111)", "RPBE": 0.369, "r²SCAN+rVV10": 0.391}, {"member": "Cu(111)", "r²SCAN+rVV10": 0.342, "PBEsol": 0.333, "RPBE": 0.314}, {"member": "Zn(0001)", "note": "Its own record lists a doubt, and the adatom is only metastable on the surface.", "r²SCAN+rVV10": 0.212, "PBEsol": 0.178, "RPBE": 0.163}, {"member": "Zr(0001)", "note": "Its own record lists a doubt.", "PBEsol": 0.431, "r²SCAN+rVV10": 0.475, "RPBE": 0.466}, {"member": "Ru(0001)", "note": "Its own record lists a doubt.", "PBEsol": 0.658, "r²SCAN+rVV10": 0.681, "RPBE": 0.628}, {"member": "Rh(111)", "note": "Its own record lists a doubt.", "PBEsol": 0.604, "r²SCAN+rVV10": 0.606, "RPBE": 0.576}, {"member": "Pd(111)", "note": "Its own record lists a doubt, and the adatom is only metastable on the surface.", "PBEsol": 0.608, "r²SCAN+rVV10": 0.592, "RPBE": 0.59}, {"member": "Ag(111)", "note": "Its own record lists a doubt, and the adatom is only metastable on the surface.", "r²SCAN+rVV10": 0.41, "PBEsol": 0.441, "RPBE": 0.397}, {"member": "Hf(0001)", "note": "Its own record lists a doubt.", "PBEsol": 0.549, "r²SCAN+rVV10": 0.568, "RPBE": 0.568}, {"member": "Re(0001)", "r²SCAN+rVV10": 0.62, "PBEsol": 0.604, "RPBE": 0.584}, {"member": "Os(0001)", "r²SCAN+rVV10": 0.852, "PBEsol": 0.813, "RPBE": 0.778}, {"member": "Ir(111)", "r²SCAN+rVV10": 0.858, "PBEsol": 0.83, "RPBE": 0.794}, {"member": "Pt(111)", "note": "Its own record lists a doubt.", "PBEsol": 0.803, "r²SCAN+rVV10": 0.793, "RPBE": 0.756}, {"member": "Au(111)", "note": "Its own record lists a doubt, and the adatom is only metastable on the surface.", "r²SCAN+rVV10": 0.701, "PBEsol": 0.718, "RPBE": 0.687}], "agreement": {"margin": 0.02, "RPBE against r²SCAN+rVV10": {"on_each_member's_sign": {"agree": 19, "disagree": 0}, "on_each_pair's_order": {"agree": 154, "disagree": 2, "too_close_to_tell": 15}, "mean_difference": -0.0295, "mean_absolute_difference_as_percent_of_the_mean_size": 7.3, "mean_absolute_difference_in_changes_between_members_as_percent_of_their_mean_size": 16.9}, "PBEsol against r²SCAN+rVV10": {"on_each_member's_sign": {"agree": 16, "disagree": 0}, "on_each_pair's_order": {"agree": 109, "disagree": 0, "too_close_to_tell": 11}, "mean_difference": -0.0208, "mean_absolute_difference_as_percent_of_the_mean_size": 5.3, "mean_absolute_difference_in_changes_between_members_as_percent_of_their_mean_size": 16.6}}}, {"quantity": "Ehrlich–Schwoebel barrier, by a hop, in eV", "methods_and_checks": ["Plane-wave PAW in the DFT code. Sites and paths were searched on a learned potential that was corrected to each member's first method, and were converged in every semilocal one, while any hybrid's values are single points. The steps lie only four to six rows apart, and wider terraces weren't tried. That, the slab's thinness and its k-mesh can each move a small value by a large part of itself. An Ehrlich–Schwoebel barrier is the descent's saddle less that of the terrace's hop. Against 5 measured barriers along steps, r²SCAN+rVV10's median error is 35% (0.27 eV), and against 10 measured Ehrlich–Schwoebel barriers it is 0.15 eV (120% of their mean size), with 0.68 eV the worst. PBEsol's are 39% and 136%, and RPBE's 30% and 98%. Always guessing the median measured value would err by 18% and 0.05 eV (44%), so both miss our marks. It was noticed afterwards that one measured descent probably counts from a trap at the step's brink. Counted so, r²SCAN+rVV10's median error falls to 0.10 eV (85%), which still misses. Real steps have kinks, at which descent can be easier."], "members": [{"member": "Mg(0001)", "note": "Its own record lists a doubt, and the adatom is only metastable on the surface.", "r²SCAN+rVV10": 0.353, "PBEsol": 0.354, "RPBE": 0.254}, {"member": "Al(111)", "r²SCAN+rVV10": 0.368, "PBEsol": 0.382, "RPBE": 0.298}, {"member": "Ti(0001)", "PBEsol": 0.965, "RPBE": 0.853}, {"member": "Co(0001)", "RPBE": 0.497, "r²SCAN+rVV10": 0.601}, {"member": "fcc Co(111)", "RPBE": 0.479, "r²SCAN+rVV10": 0.648}, {"member": "Ni(111)", "RPBE": 0.425, "r²SCAN+rVV10": 0.488}, {"member": "Cu(111)", "r²SCAN+rVV10": 0.418, "PBEsol": 0.413, "RPBE": 0.347}, {"member": "Zn(0001)", "note": "Its own record lists a doubt, and the adatom is only metastable on the surface."}, {"member": "Zr(0001)", "note": "Its own record lists a doubt.", "PBEsol": 1.042, "r²SCAN+rVV10": 0.932, "RPBE": 0.918}, {"member": "Ru(0001)", "note": "Its own record lists a doubt.", "PBEsol": 0.397, "r²SCAN+rVV10": 0.421, "RPBE": 0.328}, {"member": "Rh(111)", "note": "Its own record lists a doubt.", "PBEsol": 0.421, "r²SCAN+rVV10": 0.433, "RPBE": 0.355}, {"member": "Pd(111)", "note": "Its own record lists a doubt, and the adatom is only metastable on the surface.", "PBEsol": 0.549, "r²SCAN+rVV10": 0.559, "RPBE": 0.477}, {"member": "Ag(111)", "note": "Its own record lists a doubt, and the adatom is only metastable on the surface.", "r²SCAN+rVV10": 0.334, "PBEsol": 0.359, "RPBE": 0.278}, {"member": "Re(0001)", "r²SCAN+rVV10": 0.282, "PBEsol": 0.293, "RPBE": 0.224}, {"member": "Os(0001)", "r²SCAN+rVV10": 0.06, "PBEsol": 0.085, "RPBE": 0.025}, {"member": "Ir(111)", "r²SCAN+rVV10": 0.02, "PBEsol": 0.003, "RPBE": -0.015}, {"member": "Pt(111)", "note": "Its own record lists a doubt.", "PBEsol": 0.169, "r²SCAN+rVV10": 0.185, "RPBE": 0.146}, {"member": "Au(111)", "note": "Its own record lists a doubt, and the adatom is only metastable on the surface.", "r²SCAN+rVV10": 0.059, "PBEsol": 0.106, "RPBE": 0.06}]}, {"quantity": "Ehrlich–Schwoebel barrier, by exchange, in eV", "methods_and_checks": ["Plane-wave PAW in the DFT code. Sites and paths were searched on a learned potential that was corrected to each member's first method, and were converged in every semilocal one, while any hybrid's values are single points. The steps lie only four to six rows apart, and wider terraces weren't tried. That, the slab's thinness and its k-mesh can each move a small value by a large part of itself. An Ehrlich–Schwoebel barrier is the descent's saddle less that of the terrace's hop. Against 5 measured barriers along steps, r²SCAN+rVV10's median error is 35% (0.27 eV), and against 10 measured Ehrlich–Schwoebel barriers it is 0.15 eV (120% of their mean size), with 0.68 eV the worst. PBEsol's are 39% and 136%, and RPBE's 30% and 98%. Always guessing the median measured value would err by 18% and 0.05 eV (44%), so both miss our marks. It was noticed afterwards that one measured descent probably counts from a trap at the step's brink. Counted so, r²SCAN+rVV10's median error falls to 0.10 eV (85%), which still misses. Real steps have kinks, at which descent can be easier."], "members": [{"member": "Mg(0001)", "note": "Its own record lists a doubt, and the adatom is only metastable on the surface.", "r²SCAN+rVV10": 0.042, "PBEsol": 0.046, "RPBE": 0.022}, {"member": "Al(111)", "r²SCAN+rVV10": -0.035, "PBEsol": -0.04, "RPBE": -0.027}, {"member": "Ti(0001)", "PBEsol": 0.087, "RPBE": 0.078}, {"member": "Co(0001)", "RPBE": 0.401, "r²SCAN+rVV10": 0.3}, {"member": "fcc Co(111)", "RPBE": 0.315, "r²SCAN+rVV10": 0.378}, {"member": "Ni(111)", "RPBE": 0.308, "r²SCAN+rVV10": 0.453}, {"member": "Cu(111)", "r²SCAN+rVV10": 0.097, "RPBE": 0.039}, {"member": "Zn(0001)", "note": "Its own record lists a doubt, and the adatom is only metastable on the surface."}, {"member": "Zr(0001)", "note": "Its own record lists a doubt.", "PBEsol": -0.01, "r²SCAN+rVV10": -0.063, "RPBE": -0.002}, {"member": "Ru(0001)", "note": "Its own record lists a doubt.", "PBEsol": 0.642, "r²SCAN+rVV10": 0.579, "RPBE": 0.492}, {"member": "Rh(111)", "note": "Its own record lists a doubt.", "PBEsol": 0.4, "r²SCAN+rVV10": 0.377, "RPBE": 0.279}, {"member": "Pd(111)", "note": "Its own record lists a doubt, and the adatom is only metastable on the surface.", "PBEsol": 0.051, "r²SCAN+rVV10": 0.018, "RPBE": -0.021}, {"member": "Ag(111)", "note": "Its own record lists a doubt, and the adatom is only metastable on the surface.", "r²SCAN+rVV10": -0.041, "PBEsol": -0.043, "RPBE": -0.048}, {"member": "Re(0001)", "r²SCAN+rVV10": 0.375, "PBEsol": 0.48, "RPBE": 0.373}, {"member": "Ir(111)", "r²SCAN+rVV10": 0.414, "PBEsol": 0.483, "RPBE": 0.331}, {"member": "Pt(111)", "note": "Its own record lists a doubt.", "PBEsol": -0.033, "r²SCAN+rVV10": -0.055, "RPBE": -0.139}]}, {"quantity": "energy at the step's foot, from the terrace, in eV", "methods_and_checks": ["Plane-wave PAW in the DFT code. Sites and paths were searched on a learned potential that was corrected to each member's first method, and were converged in every semilocal one, while any hybrid's values are single points. The steps lie only four to six rows apart, and wider terraces weren't tried. That, the slab's thinness and its k-mesh can each move a small value by a large part of itself. It is negative where the step's foot binds the adatom more strongly than the terrace does. It wasn't checked against measurements."], "members": [{"member": "Mg(0001)", "note": "Its own record lists a doubt, and the adatom is only metastable on the surface.", "r²SCAN+rVV10": -1.095, "PBEsol": -1.016, "RPBE": -0.93}, {"member": "Al(111)", "r²SCAN+rVV10": -0.827, "PBEsol": -0.76, "RPBE": -0.645}, {"member": "Ti(0001)", "PBEsol": -0.576, "RPBE": -0.573}, {"member": "Co(0001)", "RPBE": -0.74, "r²SCAN+rVV10": -0.73}, {"member": "fcc Co(111)", "RPBE": -0.764, "r²SCAN+rVV10": -0.636}, {"member": "Ni(111)", "RPBE": -0.898, "r²SCAN+rVV10": -0.997}, {"member": "Cu(111)", "r²SCAN+rVV10": -0.845, "PBEsol": -0.843, "RPBE": -0.719}, {"member": "Zn(0001)", "note": "Its own record lists a doubt, and the adatom is only metastable on the surface.", "r²SCAN+rVV10": -0.919, "PBEsol": -0.899, "RPBE": -0.721}, {"member": "Zr(0001)", "note": "Its own record lists a doubt.", "PBEsol": -0.791, "r²SCAN+rVV10": -0.844, "RPBE": -0.711}, {"member": "Ru(0001)", "note": "Its own record lists a doubt.", "PBEsol": -1.212, "r²SCAN+rVV10": -1.195, "RPBE": -1.087}, {"member": "Rh(111)", "note": "Its own record lists a doubt.", "PBEsol": -1.2, "r²SCAN+rVV10": -1.186, "RPBE": -1.049}, {"member": "Pd(111)", "note": "Its own record lists a doubt, and the adatom is only metastable on the surface.", "PBEsol": -1.122, "r²SCAN+rVV10": -1.098, "RPBE": -1.009}, {"member": "Ag(111)", "note": "Its own record lists a doubt, and the adatom is only metastable on the surface.", "r²SCAN+rVV10": -0.764, "PBEsol": -0.782, "RPBE": -0.655}, {"member": "Re(0001)", "r²SCAN+rVV10": -1.098, "PBEsol": -1.105, "RPBE": -0.987}, {"member": "Os(0001)", "r²SCAN+rVV10": -1.452, "PBEsol": -1.419, "RPBE": -1.286}, {"member": "Ir(111)", "r²SCAN+rVV10": -1.469, "PBEsol": -1.464, "RPBE": -1.286}, {"member": "Pt(111)", "note": "Its own record lists a doubt.", "PBEsol": -1.228, "r²SCAN+rVV10": -1.213, "RPBE": -1.09}, {"member": "Au(111)", "note": "Its own record lists a doubt, and the adatom is only metastable on the surface.", "r²SCAN+rVV10": -0.97, "PBEsol": -0.955, "RPBE": -0.863}], "agreement": {"margin": 0.02, "r²SCAN+rVV10 against RPBE": {"on_each_member's_sign": {"agree": 17, "disagree": 0}, "on_each_pair's_order": {"agree": 113, "disagree": 10, "too_close_to_tell": 13}, "mean_difference": -0.112, "mean_absolute_difference_as_percent_of_the_mean_size": 14.1, "mean_absolute_difference_in_changes_between_members_as_percent_of_their_mean_size": 32.1}, "PBEsol against RPBE": {"on_each_member's_sign": {"agree": 15, "disagree": 0}, "on_each_pair's_order": {"agree": 96, "disagree": 0, "too_close_to_tell": 9}, "mean_difference": -0.117, "mean_absolute_difference_as_percent_of_the_mean_size": 12.9, "mean_absolute_difference_in_changes_between_members_as_percent_of_their_mean_size": 17.0}}}, {"quantity": "adsorption energy at the step's foot, in eV", "methods_and_checks": ["Plane-wave PAW in the DFT code. Sites and paths were searched on a learned potential that was corrected to each member's first method, and were converged in every semilocal one, while any hybrid's values are single points. The steps lie only four to six rows apart, and wider terraces weren't tried. That, the slab's thinness and its k-mesh can each move a small value by a large part of itself. An adsorption energy is from the clean slab and the free atom, and is negative where the atom binds. Against 26 measured adsorption energies of metal atoms, nearly all on metals, r²SCAN+rVV10's median error is 26% (0.53 eV; always guessing the measured median gives 15%), and it binds too strongly in 21. That misses our mark of 10%."], "members": [{"member": "Mg(0001)", "note": "Its own record lists a doubt, and the adatom is only metastable on the surface.", "r²SCAN+rVV10": -3.32, "PBEsol": -3.373, "RPBE": -2.837}, {"member": "Al(111)", "r²SCAN+rVV10": -3.634, "PBEsol": -3.68, "RPBE": -3.059}, {"member": "Ti(0001)", "PBEsol": -4.473, "r²SCAN+rVV10": -4.453, "RPBE": -3.807}, {"member": "Co(0001)", "RPBE": -3.949, "r²SCAN+rVV10": -4.57}, {"member": "fcc Co(111)", "RPBE": -3.997, "r²SCAN+rVV10": -4.568}, {"member": "Ni(111)", "RPBE": -4.357, "r²SCAN+rVV10": -5.04}, {"member": "Cu(111)", "r²SCAN+rVV10": -4.246, "PBEsol": -4.302, "RPBE": -3.426}, {"member": "Zn(0001)", "note": "Its own record lists a doubt, and the adatom is only metastable on the surface.", "r²SCAN+rVV10": -3.268, "PBEsol": -3.328, "RPBE": -2.65}, {"member": "Zr(0001)", "note": "Its own record lists a doubt.", "PBEsol": -4.457, "r²SCAN+rVV10": -4.454, "RPBE": -3.82}, {"member": "Ru(0001)", "note": "Its own record lists a doubt.", "PBEsol": -5.625, "r²SCAN+rVV10": -5.61, "RPBE": -4.744}, {"member": "Rh(111)", "note": "Its own record lists a doubt.", "PBEsol": -5.977, "r²SCAN+rVV10": -5.962, "RPBE": -5.031}, {"member": "Pd(111)", "note": "Its own record lists a doubt, and the adatom is only metastable on the surface.", "PBEsol": -6.148, "r²SCAN+rVV10": -6.017, "RPBE": -5.171}, {"member": "Ag(111)", "note": "Its own record lists a doubt, and the adatom is only metastable on the surface.", "r²SCAN+rVV10": -3.625, "PBEsol": -3.839, "RPBE": -2.893}, {"member": "Hf(0001)", "note": "Its own record lists a doubt.", "PBEsol": -4.438, "r²SCAN+rVV10": -4.528, "RPBE": -3.818}, {"member": "Re(0001)", "r²SCAN+rVV10": -5.172, "PBEsol": -5.183, "RPBE": -4.366}, {"member": "Os(0001)", "r²SCAN+rVV10": -5.842, "PBEsol": -5.792, "RPBE": -4.917}, {"member": "Ir(111)", "r²SCAN+rVV10": -6.273, "PBEsol": -6.193, "RPBE": -5.269}, {"member": "Pt(111)", "note": "Its own record lists a doubt.", "PBEsol": -6.332, "r²SCAN+rVV10": -6.372, "RPBE": -5.427}, {"member": "Au(111)", "note": "Its own record lists a doubt, and the adatom is only metastable on the surface.", "r²SCAN+rVV10": -4.574, "PBEsol": -4.684, "RPBE": -3.824}], "agreement": {"margin": 0.02, "all methods": {"on_each_member's_sign": {"agree": 19, "disagree": 0}, "on_each_pair's_order": {"agree": 160, "disagree": 2, "too_close_to_tell": 9}}, "RPBE against r²SCAN+rVV10": {"on_each_member's_sign": {"agree": 19, "disagree": 0}, "on_each_pair's_order": {"agree": 160, "disagree": 0, "too_close_to_tell": 11}, "mean_difference": 0.746, "mean_absolute_difference_as_percent_of_the_mean_size": 15.5, "mean_absolute_difference_in_changes_between_members_as_percent_of_their_mean_size": 15.2}, "PBEsol against r²SCAN+rVV10": {"on_each_member's_sign": {"agree": 16, "disagree": 0}, "on_each_pair's_order": {"agree": 116, "disagree": 1, "too_close_to_tell": 3}, "mean_difference": -0.0296, "mean_absolute_difference_as_percent_of_the_mean_size": 1.3, "mean_absolute_difference_in_changes_between_members_as_percent_of_their_mean_size": 7.0}}}]}